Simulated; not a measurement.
{"material": "amorphous SiO₂/largely crystalline HfO₂ with an oxide layer of 75% Sr and 25% Ba", "family": "dipole layers between amorphous silica and largely crystalline hafnia", "design": {"dopant": "Ba", "codopant": "Sr", "share": 75}, "added_cations_1e14_per_cm2": {"Ba": 1.81, "Sr": 5.44}, "method": "Learned potentials made this structure. NEP89 quenched the two films, and PET-MAD relaxed them, and then, with every mass set to 25 u, melted the middle of the stack at 5000 K, held it at 3200 K for 4.5 ps, cooled it to 1400 K in 9 ps and then to 100 K, and relaxed it. r²SCAN at 500 eV (PAW, Γ point, dipole correction) then relaxed it for up to 12 steps, towards 0.12 eV/Å. Atoms tagged 0 stayed where the potentials put them, and those tagged 2 moved as one body. The undoped stacks' and crystalline oxides' values were calculated beforehand in the DFT code, with the same PAW files. A threshold shift is the vacuum step of a blank, which is the same stack with a layer of HfO₂, less this stack's.", "check_against_measurements": "This method missed its check: for six elements, differences between mean shifts were 0.32 V off, where 0.25 was allowed and predicting no change gives 0.44. That supports a large change's direction, and not its size. The other quantities are unchecked. No measured shift was compared for Ba. Measured with Sr alone, in other stacks: the most negative of five caps of unknown dose (Kirsch et al., Applied Physics Letters, 2008), whose shifts were 0.25 to 0.6 V in size (Sivasubramani et al., VLSI Symposium 2007).", "limits": "There is no silicon channel, gate metal or fixed charge, and the layer was put at the interface by hand. The potentials have no explicit long-range electrostatics. PET-MAD's energies favour large dipoles more than r²SCAN's do, so it probably exaggerates differences between layers. The slab's free faces can set its gap. The melt's height is fixed by an assumed volume for each oxide, which the added thickness mostly repeats.", "note": "This is one small glass. Its step scatters from glass to glass by 0.6 to 1.2 V, depending on the layer, so only the mean of many is a prediction. A state's shares are as the DFT code divides it among the atoms, and another division would give other shares.", "zero_of_the_shifts": "The blank only adds HfO₂ to HfO₂, which should shift nothing, yet its vacuum step lies 0.26 ± 0.05 V from that of the stack with no layer, for an unknown cause. So the zero of these shifts is unsure by about that much, and those from the blank were mostly more negative than the measured ones.", "threshold_shift_of_all_cells_V": {"mean": -1.08, "standard_error": 0.088, "cells": 127, "mean_from_the_stack_with_no_layer": -0.823}, "r2SCAN": {"vacuum_step_hafnia_less_silica_eV": -0.366, "slab_gap_eV": 4.27, "highest_filled_state_shares": {"Si": 0.0, "O": 0.94, "Hf": 0.03, "Sr": 0.01, "Ba": 0.01}, "lowest_empty_state_shares": {"Si": 0.18, "O": 0.66, "Hf": 0.05, "Sr": 0.1, "Ba": 0.01}, "threshold_shift_V": -1.038, "largest_force_left_eV_per_angstrom": 0.351, "dopants": {"Ba": {"effective_coordination_number": 5.55, "oxygen_bond_angstrom": 2.732, "share_of_its_oxygens_on_Si": 0.45, "share_of_its_oxygens_on_Hf": 0.64}, "Sr": {"effective_coordination_number": 4.92, "oxygen_bond_angstrom": 2.558, "share_of_its_oxygens_on_Si": 0.36, "share_of_its_oxygens_on_Hf": 0.64}}, "Si_O_Si_bridges": 44, "oxygens_on_one_Si": 8, "O_O_bonds": 0}, "structure_from_the_learned_potentials": {"cell_angstrom": [10.5, 10.5, 29.0], "elements": "Si O Si O O Si Si O Si O O O O Si O Si O O O O Si O Si O O Si Si Si O O O O Si O O Si O O O Si O O O Si O Si O O O O O O O Si Si O O O O O O O Si Si Si O Si O O Si O O O Hf O O O Hf Hf O Hf O O O O O O O O O O Hf O O O Hf O O O Hf O O O O O Hf O O O Hf O Hf O Hf Hf O Hf O O O O O Hf Hf O Hf Hf O O O Hf O Hf Hf O O Hf O O O Hf O Hf Hf O Sr Sr Sr Sr O Sr O O O O O Ba Ba Sr O", "tags": "0000110001101111111110100001111010101101010011010100110011100000000011001221112122121221222111111121221122212212212212111222111122122112212221111111111111111111", "positions_angstrom": [[4.75, 7.036, 8.505], [2.42, 5.132, 5.759], [0.911, 1.338, 6.024], [9.968, 1.146, 5.255], [7.947, 10.307, 11.588], [7.265, 5.472, 9.223], [4.015, 5.354, 6.136], [6.361, 6.863, 8.715], [9.177, 10.267, 5.688], [10.4, 8.277, 9.878], [5.162, 1.863, 11.148], [8.077, 5.046, 7.857], [2.645, 3.883, 12.48], [4.004, 0.87, 10.571], [6.401, 4.163, 9.743], [0.56, 8.675, 11.403], [3.338, 4.808, 10.162], [10.133, 7.893, 12.423], [4.378, 0.871, 8.999], [2.241, 8.784, 9.124], [1.912, 4.722, 9.314], [4.184, 5.686, 7.745], [3.196, 8.547, 10.431], [8.884, 2.545, 7.969], [4.571, 6.675, 5.348], [6.017, 2.934, 6.111], [1.333, 4.062, 6.352], [8.125, 1.118, 10.727], [2.095, 8.112, 11.549], [9.513, 9.721, 14.297], [4.106, 9.779, 10.994], [9.097, 10.41, 7.328], [1.017, 3.832, 12.038], [2.568, 8.235, 5.367], [5.312, 4.186, 12.043], [8.727, 3.839, 6.996], [7.629, 2.576, 11.409], [7.04, 0.94, 9.516], [7.56, 3.459, 5.907], [9.7, 8.158, 14.02], [10.188, 4.301, 6.359], [6.817, 3.989, 15.11], [1.618, 2.688, 5.518], [0.97, 7.788, 8.72], [1.371, 6.243, 8.928], [1.479, 0.99, 12.222], [4.386, 8.223, 7.444], [0.505, 2.291, 12.253], [6.209, 0.022, 7.363], [9.504, 0.956, 9.812], [0.701, 8.116, 7.186], [10.209, 9.089, 5.167], [0.908, 4.07, 10.392], [3.777, 4.886, 11.791], [6.171, 10.5, 5.733], [0.667, 1.459, 7.623], [8.095, 6.125, 10.411], [3.899, 6.257, 12.534], [4.24, 7.405, 9.976], [5.818, 1.536, 5.272], [7.659, 10.104, 5.158], [1.819, 3.884, 7.874], [4.148, 8.184, 5.822], [5.887, 1.155, 8.473], [1.2, 8.951, 5.881], [4.926, 4.071, 5.719], [9.696, 1.158, 8.214], [5.078, 9.391, 5.232], [0.15, 4.846, 12.852], [6.112, 3.196, 11.044], [1.77, 10.483, 5.893], [5.759, 2.565, 7.682], [4.051, 6.787, 18.956], [4.212, 2.533, 23.418], [0.212, 9.537, 21.83], [6.866, 4.129, 20.198], [3.744, 1.64, 19.388], [1.869, 2.439, 19.397], [6.878, 7.783, 22.315], [3.437, 0.462, 16.238], [4.214, 6.032, 23.417], [3.069, 0.784, 23.84], [9.588, 7.456, 19.073], [5.511, 7.782, 23.788], [6.861, 6.512, 18.118], [0.214, 6.035, 21.83], [5.462, 9.536, 21.832], [8.079, 3.105, 17.952], [0.259, 4.283, 23.785], [7.988, 2.533, 22.026], [7.99, 6.034, 22.025], [8.637, 2.719, 19.82], [4.638, 4.272, 18.805], [3.714, 5.462, 16.116], [5.774, 1.966, 17.332], [0.342, 6.049, 19.768], [1.765, 4.338, 20.157], [1.484, 0.523, 20.147], [8.318, 4.284, 23.838], [7.44, 2.478, 16.095], [5.459, 2.535, 21.831], [3.07, 7.784, 23.839], [8.86, 9.934, 19.266], [1.452, 7.854, 20.239], [0.209, 2.532, 21.827], [9.464, 2.532, 23.414], [3.068, 4.284, 23.842], [0.39, 7.639, 15.024], [5.51, 4.282, 23.787], [9.466, 9.533, 23.418], [7.054, 1.377, 20.063], [9.463, 6.032, 23.415], [0.262, 0.785, 23.787], [10.104, 3.737, 17.343], [1.627, 4.284, 22.314], [2.74, 9.534, 22.028], [5.253, 10.376, 16.407], [5.462, 6.033, 21.83], [5.375, 8.748, 15.243], [0.715, 9.14, 17.612], [1.236, 6.164, 17.948], [8.32, 0.786, 23.842], [4.214, 9.534, 23.416], [6.877, 0.784, 22.316], [9.53, 2.444, 15.93], [0.228, 9.449, 19.528], [10.189, 7.37, 16.948], [6.619, 7.75, 20.271], [2.737, 2.534, 22.029], [2.741, 6.033, 22.028], [3.101, 5.322, 17.922], [5.51, 0.785, 23.789], [1.626, 0.783, 22.313], [5.788, 5.93, 19.593], [10.366, 2.135, 18.871], [7.989, 9.534, 22.034], [1.629, 7.784, 22.314], [5.884, 9.532, 18.123], [8.32, 7.781, 23.841], [0.261, 7.785, 23.786], [6.876, 4.284, 22.314], [9.615, 4.531, 19.413], [7.59, 8.516, 18.614], [5.514, 2.472, 19.26], [1.79, 3.421, 17.565], [8.437, 5.207, 12.77], [7.936, 8.532, 9.872], [0.761, 0.331, 15.683], [6.8, 6.423, 15.822], [2.115, 0.678, 13.632], [4.002, 9.223, 19.728], [9.53, 5.462, 16.581], [6.539, 0.923, 15.153], [2.555, 1.352, 10.999], [8.293, 7.319, 14.016], [0.603, 10.248, 11.598], [3.13, 7.534, 14.475], [3.941, 2.924, 15.129], [7.164, 9.641, 13.771], [8.418, 8.23, 16.769]]}, "structure_after_r2SCAN": {"cell_angstrom": [10.5, 10.5, 29.0], "elements": "Si O Si O O Si Si O Si O O O O Si O Si O O O O Si O Si O O Si Si Si O O O O Si O O Si O O O Si O O O Si O Si O O O O O O O Si Si O O O O O O O Si Si Si O Si O O Si O O O Hf O O O Hf Hf O Hf O O O O O O O O O O Hf O O O Hf O O O Hf O O O O O Hf O O O Hf O Hf O Hf Hf O Hf O O O O O Hf Hf O Hf Hf O O O Hf O Hf Hf O O Hf O O O Hf O Hf Hf O Sr Sr Sr Sr O Sr O O O O O Ba Ba Sr O", "tags": "0000110001101111111110100001111010101101010011010100110011100000000011001221112122121221222111111121221122212212212212111222111122122112212221111111111111111111", "positions_angstrom": [[4.75, 7.036, 8.505], [2.42, 5.132, 5.759], [0.911, 1.338, 6.024], [9.968, 1.146, 5.255], [7.834, 10.364, 11.661], [7.225, 5.394, 9.213], [4.015, 5.354, 6.136], [6.361, 6.863, 8.715], [9.177, 10.267, 5.688], [10.358, 8.282, 9.829], [5.111, 1.882, 11.185], [8.077, 5.046, 7.857], [2.533, 3.88, 12.398], [3.978, 0.898, 10.576], [6.296, 4.096, 9.651], [0.493, 8.75, 11.305], [3.294, 4.828, 10.149], [10.003, 8.018, 12.305], [4.369, 0.868, 9.011], [2.219, 8.818, 9.127], [1.894, 4.747, 9.288], [4.184, 5.686, 7.745], [3.165, 8.559, 10.43], [8.884, 2.545, 7.969], [4.571, 6.675, 5.348], [6.017, 2.934, 6.111], [1.333, 4.062, 6.352], [8.082, 1.128, 10.749], [2.002, 8.127, 11.509], [8.953, 9.651, 14.222], [4.044, 9.799, 11.024], [9.097, 10.41, 7.328], [0.901, 3.911, 11.962], [2.568, 8.235, 5.367], [5.251, 4.241, 11.952], [8.727, 3.839, 6.996], [7.581, 2.606, 11.446], [6.997, 1.042, 9.547], [7.56, 3.459, 5.907], [9.136, 8.155, 13.713], [10.188, 4.301, 6.359], [5.611, 3.911, 14.906], [1.618, 2.688, 5.518], [0.97, 7.788, 8.72], [1.405, 6.264, 8.882], [1.357, 1.097, 12.163], [4.386, 8.223, 7.444], [0.352, 2.373, 12.094], [6.209, 0.022, 7.363], [9.462, 0.973, 9.818], [0.701, 8.116, 7.186], [10.209, 9.089, 5.167], [0.814, 4.2, 10.348], [3.721, 4.884, 11.777], [6.171, 10.5, 5.733], [0.667, 1.459, 7.623], [8.051, 5.815, 10.484], [3.741, 6.215, 12.622], [4.208, 7.417, 9.977], [5.818, 1.536, 5.272], [7.659, 10.104, 5.158], [1.819, 3.884, 7.874], [4.148, 8.184, 5.822], [5.887, 1.155, 8.473], [1.2, 8.951, 5.881], [4.926, 4.071, 5.719], [9.696, 1.158, 8.214], [5.078, 9.391, 5.232], [0.115, 4.888, 12.911], [6.079, 3.213, 11.013], [1.77, 10.483, 5.893], [5.759, 2.565, 7.682], [2.796, 6.729, 18.646], [2.971, 2.449, 23.051], [-1.029, 9.453, 21.463], [5.63, 4.049, 19.821], [2.562, 1.539, 19.098], [0.694, 2.358, 19.053], [5.637, 7.699, 21.948], [2.302, -0.084, 16.342], [2.974, 5.948, 23.05], [1.828, 0.7, 23.473], [8.353, 7.338, 18.674], [4.27, 7.697, 23.421], [5.565, 6.429, 17.67], [-1.027, 5.951, 21.463], [4.222, 9.452, 21.464], [6.984, 3.033, 17.62], [-0.982, 4.199, 23.418], [6.747, 2.449, 21.66], [6.75, 5.949, 21.658], [7.475, 2.612, 19.488], [3.382, 4.185, 18.488], [2.575, 5.431, 15.891], [4.601, 1.906, 17.031], [-0.898, 5.961, 19.438], [0.533, 4.274, 19.779], [0.266, 0.425, 19.756], [7.078, 4.199, 23.471], [6.316, 2.415, 15.818], [4.219, 2.45, 21.464], [1.829, 7.7, 23.472], [7.654, 9.841, 18.874], [0.204, 7.743, 19.862], [-1.032, 2.448, 21.46], [8.223, 2.448, 23.047], [1.827, 4.2, 23.476], [-0.502, 7.328, 14.823], [4.269, 4.198, 23.42], [8.226, 9.448, 23.051], [5.87, 1.301, 19.691], [8.222, 5.948, 23.048], [-0.979, 0.7, 23.42], [8.956, 3.788, 17.034], [0.386, 4.199, 21.947], [1.499, 9.45, 21.661], [4.19, 10.211, 16.1], [4.222, 5.949, 21.463], [4.454, 8.64, 14.915], [-0.47, 9.02, 17.294], [-0.125, 5.856, 17.55], [7.08, 0.701, 23.475], [2.973, 9.449, 23.05], [5.636, 0.699, 21.949], [8.415, 2.636, 15.474], [-0.998, 9.357, 19.202], [9.006, 7.304, 16.604], [5.49, 7.612, 19.894], [1.496, 2.45, 21.662], [1.5, 5.948, 21.661], [1.875, 5.256, 17.652], [4.269, 0.701, 23.422], [0.386, 0.698, 21.946], [4.564, 5.868, 19.217], [9.207, 2.097, 18.499], [6.748, 9.45, 21.667], [0.388, 7.699, 21.946], [4.772, 9.436, 17.81], [7.079, 7.696, 23.474], [-0.98, 7.7, 23.419], [5.635, 4.199, 21.946], [8.362, 4.47, 19.096], [6.413, 8.37, 18.236], [4.316, 2.411, 18.967], [0.66, 3.259, 17.203], [8.374, 4.786, 13.516], [7.852, 8.079, 10.68], [0.027, 0.376, 15.598], [5.605, 6.375, 15.335], [1.816, 0.892, 13.664], [2.677, 9.32, 19.218], [8.263, 5.4, 16.018], [5.494, 0.847, 14.884], [2.52, 1.379, 11.014], [7.732, 7.424, 13.289], [0.561, 10.303, 11.566], [2.186, 7.386, 14.206], [2.985, 2.965, 15.034], [6.522, 9.644, 13.687], [7.237, 8.143, 16.324]]}, "run_times": ["melt and quench of 2 cells with the learned potential PET-MAD, 64 runs (160 atoms): 2,636 to 7,212 s each on 4 vCPUs (AMD EPYC, Intel Xeon).", "r²SCAN relaxation, 127 runs (160 atoms): 93 to 1,221 s each on 16 vCPUs (AMD EPYC, Intel Xeon).", "HSE06 single point, 4 runs (160 atoms): 686 to 1,504 s each on 16 vCPUs (AMD EPYC, Intel Xeon)."]}